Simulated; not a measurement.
{"formula": "K3(CO3)F", "space_group": "R-3c", "property": "point defect", "of": {"defect": "interstitial O"}, "method": {"name": "r²SCAN supercell at one k-point, searched from several starting structures in PBEsol, corrected for its size, and set against HSE06's band edges", "program": "VASP 6.6.1, with our DFT code for the band edges and the permittivity, and pydefect 0.10.1 for the correction"}, "notes": ["Charges from +2 to −2 were calculated, in a supercell of 64 atoms whose images lie 10.1 Å apart. There, at one mean-value k-point, away from Γ, VASP relaxed 21 defect structures with PBEsol, and then, with r²SCAN, the best at each charge that the defect held. A relaxation stops, often at its first step in the second functional, once it is predicted to gain under 4 meV more in the first or 8 meV in the second, and that gain is counted. One that runs out of steps may have up to 50 meV left. The size correction (after Kumagai and Oba) uses a static permittivity of 6.0 to 6.6 by axis.", "Each charge's spin was chosen at a k-point that splits degenerate levels, and in PBEsol unless another came close there, so a higher one may be the true one. Only its likeliest places were calculated, so a lower one may have been missed. Only the nearest neighbours are listed, so longer bonds may be left out.", "The remaining notes are on the crystal's structure and ground state.", "The gap in r²SCAN is typically 20 to 30% too narrow, by our tests."], "caution": "Some of these results are doubtful; see the notes after them.", "structure": {"cell": {"a": 7.421, "c": 16.106}, "sites": [["K", "18e", 0.4305, 0, 0.25], ["C", "6a", 0, 0, 0.25], ["O", "18e", 0.8254, 0, 0.25], ["F", "6b", 0, 0, 0]], "relaxed_in": "r²SCAN", "starting_structure": "a measured one from the Crystallography Open Database"}, "values": {"stable_charges": null, "transition_levels": null, "formation_energy_with_fermi_level_at_valence_band_top_eV": null, "formation_energy_with_fermi_level_in_mid_gap_eV": null}, "ground_state": {"method": "r²SCAN", "program": "our DFT code", "energy_above_hull_meV_per_atom": 3, "magnetic_order": "none"}, "notes_on_the_results": {"notes": ["The band edges are HSE06's, by our DFT code, 5.9 eV apart. Aligned by the mean electrostatic potential, HSE06's valence-band top lies 0.89 eV below r²SCAN's, and its conduction-band bottom 0.30 eV above r²SCAN's, whose gap is 4.68 eV with the supercell's settings. Unless it is said below, a deep level stays put while those edges move, so its depth changes by that edge's shift.", "The defect's levels aren't settled, since at a charge of +2 a run didn't finish or didn't settle.", "The study goes on without counting those runs of the defect, so none of the numbers below is settled. That leaves no calculated state at a charge of +2, though one there may be stable. It may lie far lower, so any formation energy below may be far too high, and any charge beyond those that were calculated is a guess. As the Fermi level rises through the gap, the defect's charge goes from 0 to −1, then −2. (0/−1) lies 2.52 eV above the valence-band top and 3.35 eV below the conduction-band bottom. (−1/−2) lies 3.31 eV above the valence-band top and 2.57 eV below the conduction-band bottom.", "At a charge of −2, it has 1 C at 1.41 Å, and one O atom has moved 1.3 Å away from it. At a charge of −1, with one unpaired electron and 92% of the atoms' spin on two O, it has 1 C at 1.42 Å, and one O atom has moved 1.1 Å away from it. At a charge of 0, it has 1 C at 1.36 Å and 1 O at 1.44 Å, and one O atom has moved 0.7 Å away from it.", "Formation energy, not settled: 2.15 eV with the Fermi level in mid-gap (2.56 eV at the valence-band top and −3.35 eV at the conduction-band bottom), under the conditions of growth that favour the defect most, with a chemical potential, counted from the element at 0 K, of −1.10 eV for O, in equilibrium with O₂ gas at 1000 K and 1 bar. Under the conditions that favour it least, it costs 2.71 eV more. Where the energy is below zero, the defect would form until it had moved the Fermi level. These energies put the crystal 3 meV per atom above its competing phases of other formulas, which is within the functional's error, so it is taken as level with them, which narrows the chemical potentials' range or fixes them.", "At a charge of −2 the defect can capture a hole from the valence-band top, which frees 3.31 eV. Its luminescence isn't settled, since its levels aren't, so these numbers are only for information. The atoms then move, by 3.1 amu^½ Å in mass-weighted distance, and give 1.22 eV to phonons, so the emission peaks at 2.09 eV. Of that relaxation, 0.57 eV is the correction for the cell's size, mostly for the ions' polarisation beyond it. The motion and its forces are only those within the cell. By the forces that set off that motion, the phonons' mean energy is 49 meV, and so the Huang–Rhys factor is 25. That makes the band 0.58 eV wide at half its height in the cold, and 0.67 eV at 300 K. The two states' parabolas cross 0.89 eV up, which is the classical barrier to capture without light. Any error in HSE06's gap passes into these energies.", "At a charge of +2 at least one starting structure didn't settle, or rearranged the whole cell, and is left out."], "on_the_method": {"known_error": "This sort of defect wasn't checked systematically, but donors' levels deeper than 0.1 eV were 0.4 eV from measured ones on average, and anion vacancies' 0.6 eV; formation energies were 0.5 eV off for Schottky and Frenkel pairs, nearly all in halides, and a like calculation of neutral oxygen vacancies was 0.8 eV off."}}, "run_times": {"this_property": ["Our DFT code, r²SCAN single point (16 atoms, 50 k-points): 9 s on 4 vCPUs (AMD EPYC).", "Our DFT code, HSE06 single point (16 atoms, 3×3×3 k-mesh): 16 s on 16 vCPUs (AMD EPYC).", "Our DFT code, r²SCAN single point with band energies (16 atoms, 80 k-points, bands at 4 k-points): 12 s on 4 vCPUs (AMD EPYC).", "Our DFT code, r²SCAN DFPT Γ-point phonons, permittivity and Born charges with their ground state (16 atoms, 50 k-points, further k-points of its own for the field's response): 29 s on 16 vCPUs (AMD EPYC).", "pydefect, finite-size charge corrections, 14 runs: 2 to 4 s each on 4 vCPUs, summing to 37 s.", "Its runs, timed or not, include those on the perfect crystal, and any on an element, but not those behind its hull of competing phases."]}}